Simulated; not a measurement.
{"formula": "Ba2CaSnSe4", "space_group": "P2/m", "property": "vacancy", "of": {"defect": "Se vacancy", "site": ["Se", "2n", 0.2724, 0.5, 0.2532], "charge": 0}, "method": {"name": "r²SCAN+rVV10 supercell, relaxed in a fixed cell", "program": "dft", "known_error": "In 25 pure metals the vacancy's energy was 0.3 eV from the measured one on average and up to 1.1 eV off, and five vacancies other than O's in compounds with a gap were 0.2 to 1.1 eV too low; no alloy or metallic compound was checked, and of magnetic compounds only two oxides, whose O vacancies were 0.3 and 0.9 eV too high."}, "notes": ["It is in a supercell of 64 atoms that repeats every 12.6 Å.", "In the compound the chemical potential of Se is at most its element's, and wherever it is lower, the vacancy costs less by as much.", "Only the neutral defect was calculated, though in a crystal with a gap a charged one may cost less.", "An element's sites are numbered in the order in which the structure lists them.", "The values leave out spin–orbit coupling.", "The remaining notes are on the crystal's structure and ground state.", "The gap in r²SCAN+rVV10 is typically 20 to 30% too narrow, by our tests."], "values": {"formation_energy_with_its_atom_put_in_its_element_eV": 3.75, "the_same_with_no_atom_moved_eV": 4.18, "element_as": "trigonal Se (space group P3_121)", "change_of_net_moment_muB": 0.0}, "structure": {"cell": {"a": 7.681, "b": 4.445, "c": 7.739, "beta": 109.38}, "sites": [["Ba", "1a", 0, 0, 0], ["Ba", "1f", 0, 0.5, 0.5], ["Ca", "1e", 0.5, 0.5, 0], ["Sn", "1g", 0.5, 0, 0.5], ["Se", "2m", 0.2748, 0, 0.7617], ["Se", "2n", 0.2724, 0.5, 0.2532]], "relaxed_in": "r²SCAN+rVV10", "starting_structure": "a calculated one from the Alexandria database"}, "ground_state": {"method": "r²SCAN+rVV10", "program": "dft", "energy_above_hull_meV_per_atom": 75, "magnetic_order": "none"}, "notes_on_the_results": {"notes": ["Of the sites that DFT relaxed, the cheapest is Se2.", "Relaxing moves the nearest atoms: 1 Ca by 0.25 Å outwards; 2 Sn by 0.38 Å inwards; 3 Ba by between 0.08 Å inwards and 0.09 Å outwards.", "The crystal's gap in r²SCAN+rVV10 is 1.71 eV, and the vacancy leaves 2.0 electrons in it, about 0.6 eV above the valence band.", "A learned potential (PET-OMat) gave DFT its first guesses, and found no other low minimum by pushing the atoms around this vacancy. From the undistorted crystal, DFT reached the same energy. Also relaxed: Se1, 0.57 eV higher (its largest move is Sn's 0.71 Å and its highest filled level lies about 1.1 eV above the valence band)."]}, "run_times": {"this_property": ["The learned potential PET-OMat, relaxations of a supercell with a vacancy (63 atoms, 2 defect positions): 51 s on 16 vCPUs (AMD EPYC).", "r²SCAN+rVV10 relaxation in a fixed cell, 5 runs (9 k-points): from 51 s (63 atoms, 7 steps) to 1.9 min (64 atoms, 5 steps) on 16 vCPUs, summing to 7.2 min.", "r²SCAN+rVV10 single point, 11 runs (63 atoms): from 23 s (9 k-points) to 4.9 min (9 k-points, spin-polarised) on 16 vCPUs, summing to 22 min.", "r²SCAN+rVV10 single point, 2 runs (8 atoms): 14 s (96 k-points) and 15 s (72 k-points) on 4 vCPUs (Intel Xeon).", "Together these used 8.0 vCPU-hours.", "Its runs, timed or not, include those on the perfect crystal, but not any shared ones behind its element's energy."]}}